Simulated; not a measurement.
{"formula": "EuSe", "space_group": "Fm-3m", "property": "the band gap in LAK, TASK, mTASK or HLE17, semilocal stand-ins for a hybrid", "method": {"name": "a meta-GGA made for gaps, starting from the crystal as relaxed in r²SCAN+rVV10", "program": "VASP 6.6.1", "settings": {"functional": "TASK"}, "run_in": "TASK", "in_general": "Each meta-GGA is self-consistent on the ground state's structure and magnetic order, without spin–orbit coupling. In our tests against measured gaps, mean errors for s–p semiconductors and wide-gap insulators were: TASK +0.1 and −0.5 eV, mTASK +0.4 and +0.5, LAK −0.2 and −2.4, HLE17 −0.3 and −1.7, and r²SCAN −0.6 and −2.5. All were low for oxides with empty d shells, and TASK averaged −0.7 in oxides and fluorides. VASP gives the levels, and our own scripts find the band edges. Any check in GPAW calls Libxc through a wrapper of our own for LAK and HLE17, and makes some of its PAW files afresh.", "caveats": ["In an insulator, potentials of this kind put the f levels of Eu too near the Fermi level. So a real gap that involves them usually comes out too small, and is often missing where the shell holds electrons.", "The ground state's runs didn't search the filling of the open d or f shell, so a state of lower energy, perhaps with a gap, may have been missed."]}, "notes": ["In an insulator, potentials of this kind put the f levels of Eu too near the Fermi level. So a real gap that involves them usually comes out too small, and is often missing where the shell holds electrons."], "structure": {"cell": {"a": 6.078}, "sites": [["Eu", "4a", 0, 0, 0], ["Se", "4b", 0.5, 0.5, 0.5]], "relaxed_in": "r²SCAN+rVV10", "starting_structure": "a measured one from the Crystallography Open Database"}, "values": {"band_gap_in_TASK_in_eV": 0, "excess_of_the_least_direct_gap_over_the_band_gap_in_TASK_in_eV": null}, "notes_on_the_results": {"notes": ["Band gap in TASK, by VASP, on the structure and in the magnetic order that r²SCAN+rVV10 gave: none, as the valence and conduction bands overlap, by at least 0.16 eV. It is a half-metal, with a gap of 3.63 eV in the minority spin. It keeps the ground state's symmetry and order of moments, so a gapped state with the orbitals or the charges ordered otherwise would be missed.", "Band gap in r²SCAN+rVV10 itself, by our DFT code in the ground state: none, as the valence and conduction bands overlap, by at least 0.19 eV.", "Moments within atomic spheres in TASK: Eu 6.87 μB (r²SCAN+rVV10 has 6.83)."]}, "run_times": {"this_calculation": ["VASP, TASK ground state and band-edge search, including its r²SCAN start (2 atoms, 7×7×7 k-mesh, spin-polarised): 3.5 min on 16 vCPUs (Intel Xeon)."]}}